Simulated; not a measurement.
{"formula": "La2Ti2O7", "space_group": "P2_1", "property": "point defect", "of": {"defect": "interstitial Ti"}, "method": {"name": "DD-RSH-CAM supercell at one k-point, with the atoms relaxed from where r²SCAN left them after a search in PBEsol, and corrected for its size, with r²SCAN's changes of energy in a larger supercell of 176 atoms", "program": "VASP 6.6.1, with our DFT code for the band gap and the permittivities, and pydefect 0.10.1 for the correction", "known_error": "This sort of defect wasn't checked systematically, but donors' levels deeper than 0.1 eV were 0.4 eV from measured ones on average, and anion vacancies' 0.2 eV; those tests had no larger supercell and no relaxation in the hybrid."}, "notes": ["Charges from +4 to +2 were calculated, in a supercell of 88 atoms whose images lie 9.6 Å apart. There, at one mean-value k-point, away from Γ, VASP relaxed 67 defect structures with PBEsol, and then, with r²SCAN, the best at each charge that the defect held. A relaxation stops, often at its first step in the second functional, once it is predicted to gain under 4 meV more in the first or 8 meV in the second, and that gain is counted. One that runs out of steps may have up to 50 meV left. The size correction (after Kumagai and Oba) uses a static permittivity of 39 to 93 by axis.", "Where Ti has a partly filled d or f shell, its levels are less sure, since its starting structures and spins come from semilocal functionals, and a hybrid too can misplace such a shell.", "Each charge's spin was chosen at a k-point that splits degenerate levels, and in PBEsol unless another came close there, so a higher one may be the true one. Only its likeliest places were calculated, so a lower one may have been missed. Only the nearest neighbours are listed, so longer bonds may be left out.", "The remaining notes are on the crystal's structure and ground state.", "In a wide-gap oxide of Ti, V, Nb, Ta, Mo or W, the gap in r²SCAN is typically 0 to 15% below the measured edge of absorption, by our tests."], "caution": "Some of these results are doubtful; see the notes after them.", "values": {"host_band_gap_eV": 5.74, "stable_charges": null, "transition_levels": [{"charges": "+4/+3", "above_valence_band_eV": 3.92, "below_conduction_band_eV": 1.82}, {"charges": "+3/+2", "above_valence_band_eV": 5.16, "below_conduction_band_eV": 0.57}, {"charges": "+2/+1", "above_valence_band_eV": null, "below_conduction_band_eV": null}, {"charges": "+1/0", "above_valence_band_eV": null, "below_conduction_band_eV": null}], "capture_of_a_carrier": {"charge_before": 3, "captures": "hole", "zero_phonon_line_eV": 3.92, "relaxation_energy_eV": 1.35, "mean_phonon_energy_meV": 79, "huang_rhys_factor": 17.0, "classical_barrier_to_nonradiative_capture_eV": 1.22, "emission_peak_if_radiative_eV": 2.57, "emission_width_at_300_K_eV": 0.81}}, "structure": {"cell": {"a": 7.784, "b": 5.564, "c": 13.078, "beta": 98.57}, "sites": [["La", "2a", 0.1474, 0, 0.0819], ["La", "2a", 0.2267, 0.5906, 0.4026], ["La", "2a", 0.2792, 0.0963, 0.6148], ["La", "2a", 0.3505, 0.5429, 0.8894], ["Ti", "2a", 0.0318, 0.5845, 0.6193], ["Ti", "2a", 0.0775, 0.0533, 0.8225], ["Ti", "2a", 0.4168, 0.5491, 0.1741], ["Ti", "2a", 0.4726, 0.0858, 0.379], ["O", "2a", 0.0334, 0.3308, 0.5178], ["O", "2a", 0.0297, 0.8959, 0.686], ["O", "2a", 0.0864, 0.7929, 0.9076], ["O", "2a", 0.1033, 0.3861, 0.7266], ["O", "2a", 0.1216, 0.2734, 0.9303], ["O", "2a", 0.1741, 0.6319, 0.1952], ["O", "2a", 0.2233, 0.0508, 0.3924], ["O", "2a", 0.2733, 0.6612, 0.5932], ["O", "2a", 0.3274, 0.0217, 0.8084], ["O", "2a", 0.3834, 0.2782, 0.1028], ["O", "2a", 0.4033, 0.7633, 0.0611], ["O", "2a", 0.4381, 0.4001, 0.3154], ["O", "2a", 0.476, 0.3302, 0.5197], ["O", "2a", 0.4897, 0.8919, 0.2704]], "relaxed_in": "r²SCAN", "starting_structure": "a measured one from the Crystallography Open Database"}, "ground_state": {"method": "r²SCAN", "program": "our DFT code", "energy_above_hull_meV_per_atom": 0, "magnetic_order": "none"}, "notes_on_the_results": {"notes": ["VASP then relaxed the perfect cell and three of the defect's structures in DD-RSH-CAM, on the same lattice. The perfect cell's atoms moved by up to 0.05 Å, which gained 0.23 eV, and the defect's structures were given the same moves beforehand. The valence-band top is the perfect cell's highest level, moved by r²SCAN's step from its k-point to the true top. The gap of 5.74 eV is DD-RSH-CAM's by our DFT code on r²SCAN's structure, plus the 0.13 eV by which relaxing widened it at the cell's k-point. DD-RSH-CAM's share of exact exchange falls from 100% at short range to 19% at long range, which is the inverse of the crystal's electronic permittivity, and is half way between at 0.3 Å. Where a band edge is made of d levels whose shell isn't full, DD-RSH-CAM's gap can be far too wide: by 1 to 3 eV in the monoxides from MnO to NiO (Liu et al., 2020, J. Phys.: Condens. Matter 32, 015502). In our tests it is 0.7 eV too wide in TiO₂, whose shell is empty, and in LiCoO₂, whose cobalt has no moment, it is 6.5 eV where HSE06 gives 4.2.", "With r²SCAN, VASP also relaxed the states that are stable or nearly so in a larger supercell, of 176 atoms whose images lie 13.6 Å apart, and corrected them likewise. That changed their energies by +0.08 eV at +4, −0.01 eV at +3 and −0.46 eV at +2. DD-RSH-CAM wasn't run in that cell, and its energies at those charges are given the same changes. A still larger cell might move a level by up to as much again, either way.", "As the Fermi level rises through the gap, the defect's charge seems to go from +4 to +3, then +2, then +1, then 0. (+4/+3) lies 3.92 eV above the valence-band top and 1.82 eV below the conduction-band bottom. (+3/+2) lies 5.16 eV above the valence-band top and 0.57 eV below the conduction-band bottom. (+2/+1) isn't settled: at a charge of +1, its electron might trap itself in so polar a crystal, and no distortion that would trap it was calculated. (+1/0) isn't settled: at a charge of +1, its electron might trap itself in so polar a crystal, and no distortion that would trap it was calculated. It isn't known whether the defect can turn negative.", "Counting from the valence-band top, the study from r²SCAN's energies, in HSE06's gap of 4.5 eV, has (+4/+3) at 3.59 eV; (+3/+2) at 3.97 eV; (+2/+1) not settled; (+1/0) not settled. That puts (+4/+3) 0.89 eV and (+3/+2) 0.51 eV below HSE06's conduction-band bottom. Not all of that study's levels are settled.", "At a charge of +4, it has 5 O at 1.83 to 1.98 Å, and one La atom has moved 1.4 Å away from it. At a charge of +3, with one unpaired electron and 95% of the atoms' spin on one Ti, it has 5 O at 1.95 to 2.08 Å, and one La atom has moved 1.4 Å away from it. At a charge of +2, it has 6 O at 1.94 to 2.32 Å.", "The defect's own relaxation in DD-RSH-CAM gained 0.14 eV at +4, 0.29 eV at +3 and 0.27 eV at +2.", "At a charge of +3 the defect can capture a hole from the valence-band top, which frees 3.92 eV. The atoms then move, by 2.3 amu^½ Å in mass-weighted distance, and give 1.35 eV to phonons, so the emission peaks at 2.57 eV. Of that relaxation, 0.39 eV is the correction for the cell's size, mostly for the ions' polarisation beyond it. The motion and its forces are only those within the cell. By the forces that set off that motion, the phonons' mean energy is 79 meV, and so the Huang–Rhys factor is 17. That makes the band 0.77 eV wide at half its height in the cold, and 0.81 eV at 300 K. The two states' parabolas cross 1.2 eV up, which is the classical barrier to capture without light. Any error in DD-RSH-CAM's gap passes into these energies. Stiff modes rule the phonons' mean energy, so the Huang–Rhys factor is a lower bound. This isn't the light of a transition within Ti's own d or f shells, which wasn't calculated. This hybrid's light wasn't checked against measurement."]}, "run_times": {"this_property": ["Our DFT code, r²SCAN DFPT permittivity and Born charges with their ground state (44 atoms, 18 k-points, further k-points of its own for the field's response): 51 s on 16 vCPUs (AMD EPYC).", "Our DFT code, RPA@r²SCAN dielectric matrix at one q-point with its ground state (44 atoms, 2 k-points, 2,336 empty bands, 100 eV screening cutoff): 2.1 min on 16 vCPUs (Intel Xeon).", "Our DFT code, DD-RSH-CAM single point (44 atoms, 12 k-points): 3.9 min on 16 vCPUs (AMD EPYC).", "Our DFT code, DD-RSH-CAM's screened stand-in single point with band energies (44 atoms, 12 k-points, bands at 7 k-points): 8.2 min on 16 vCPUs (AMD EPYC).", "Our DFT code, r²SCAN single point (44 atoms, 18 k-points): 28 s on 4 vCPUs (Intel Xeon 6975P-C).", "Our DFT code, HSE06 single point with band energies (44 atoms, 12 k-points, bands at 7 k-points): 14 min on 16 vCPUs (AMD EPYC).", "Our DFT code, r²SCAN single point with band energies (44 atoms, 36 k-points, bands at 4 k-points): 53 s on 4 vCPUs (AMD EPYC 9R45).", "Our DFT code, r²SCAN DFPT Γ-point phonons, permittivity and Born charges with their ground state (44 atoms, 18 k-points, further k-points of its own for the field's response): 3.8 min on 16 vCPUs (AMD EPYC).", "Our DFT code, r²SCAN DFPT Γ-point phonons with their ground state (44 atoms, 72 k-points): 27 min on 16 vCPUs (AMD EPYC).", "pydefect, finite-size charge corrections, 79 runs: 2 to 3 s each on 4 vCPUs, summing to 2.8 min.", "Its runs, timed or not, include those on the perfect crystal, and the semilocal search for the defect's structures."]}}